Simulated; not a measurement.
{"formula": "Al2O3", "space_group": "Pna2_1", "property": "point defect", "of": {"defect": "interstitial O"}, "method": {"name": "DD-RSH-CAM supercell at one k-point, with the atoms held where r²SCAN left them after a search in PBEsol, and corrected for its size", "program": "VASP 6.6.1, with our DFT code for the band gap and the permittivities, and pydefect 0.10.1 for the correction", "known_error": "This sort of defect wasn't checked systematically, but donors' levels deeper than 0.1 eV were 0.4 eV from measured ones on average, and anion vacancies' 0.2 eV."}, "notes": ["Charges from 0 to −2 were calculated, in a supercell of 80 atoms whose images lie 9.6 Å apart. There, at one mean-value k-point, away from Γ, VASP relaxed eleven defect structures with PBEsol, and then, with r²SCAN, the best at each charge that the defect held. A relaxation stops, often at its first step in the second functional, once it is predicted to gain under 4 meV more in the first or 8 meV in the second, and that gain is counted. One that runs out of steps may have up to 50 meV left. The size correction (after Kumagai and Oba) uses a static permittivity of 11.0 to 11.5 by axis.", "Only its likeliest places were calculated, so a lower one may have been missed. Only the nearest neighbours are listed, so longer bonds may be left out.", "In our tests on nine oxides of Zn, Cd or main-group metals, DD-RSH-CAM's gap was always wider than the measured one, by 0.7 eV on average. So this gap may be too wide, and levels may lie nearer one edge or both than is given.", "The remaining notes are on the crystal's structure and ground state.", "A real form can lie above another if it is made at high pressure or temperature. DFT can also misrank two forms, as r²SCAN puts rutile above anatase, and hcp Co above bcc.", "The gap in r²SCAN is typically 20 to 30% too narrow, by our tests."], "caution": "Some of these results are doubtful; see the notes after them.", "structure": {"cell": {"a": 4.837, "b": 8.312, "c": 8.937}, "sites": [["Al", "4a", 0.1732, 0.0305, 0], ["Al", "4a", 0.1837, 0.66, 0.0098], ["Al", "4a", 0.1861, 0.346, 0.7881], ["Al", "4a", 0.177, 0.3476, 0.2007], ["O", "4a", 0.0204, 0.8243, 0.1288], ["O", "4a", 0.0216, 0.4881, 0.6353], ["O", "4a", 0.0186, 0.1685, 0.1411], ["O", "4a", 0.1567, 0.6686, 0.3742], ["O", "4a", 0.157, 0.999, 0.4054], ["O", "4a", 0.1567, 0.3388, 0.3997]], "relaxed_in": "r²SCAN", "starting_structure": "a measured one from the Crystallography Open Database"}, "values": {"host_band_gap_eV": 9.08, "stable_charges": [0, -2], "further_charges_may_be_stable": true, "transition_levels": [{"charges": "0/-2", "above_valence_band_eV": 5.02, "below_conduction_band_eV": 4.06}]}, "ground_state": {"method": "r²SCAN", "program": "our DFT code", "energy_above_hull_meV_per_atom": 25, "magnetic_order": "none"}, "notes_on_the_results": {"notes": ["VASP then ran DD-RSH-CAM on three of the defect's structures and on the perfect cell, with the atoms held. Those are the states that were stable in r²SCAN or might become so, and the hybrid hasn't tested any other charge. The valence-band top is the perfect cell's highest level, moved by r²SCAN's step from its k-point to the true top, and the gap of 9.1 eV is DD-RSH-CAM's by our DFT code. DD-RSH-CAM's share of exact exchange falls from 100% at short range to 33% at long range, which is the inverse of the crystal's electronic permittivity, and is half way between at 0.3 Å.", "As the Fermi level rises through the gap, the defect's charge goes from 0 to −2. (0/−2) lies 5.02 eV above the valence-band top and 4.06 eV below the conduction-band bottom. It takes more than one electron at once (negative U), and there the charge −1 lies 0.56 eV higher. No positive state was found to be stable in the gap.", "Counting from the valence-band top, the study from r²SCAN's energies, in HSE06's gap of 7.0 eV, has (0/−2) at 3.45 eV. That puts (0/−2) 3.55 eV below HSE06's conduction-band bottom.", "At a charge of −2, it has 4 Al at 1.85 to 1.97 Å and 1 O at 2.23 Å, and one O atom has moved 0.8 Å away from it. At a charge of 0, it has 1 O at 1.43 Å.", "At a charge of 0, DD-RSH-CAM leaves a force of 2.3 eV/Å, net of any in the perfect cell, on an atom, so that state might gain up to some tenths of an eV by relaxing.", "No run was made at a positive charge, since the search stops where PBEsol shows no level of the defect's own for more holes, so such a state isn't ruled out.", "The remaining notes are on the crystal's structure and ground state.", "The crystal lies 25 meV per atom above another structure of this formula, a measured one (COD 2300448) in space group R-3c."]}, "run_times": {"this_property": ["Our DFT code, r²SCAN DFPT permittivity and Born charges with their ground state (40 atoms, 24 k-points, further k-points of its own for the field's response): 20 s on 16 vCPUs (AMD EPYC).", "Our DFT code, RPA@r²SCAN dielectric matrix at one q-point with its ground state (40 atoms, 2 k-points, 1,499 empty bands, 150 eV screening cutoff): 49 s on 16 vCPUs (AMD EPYC).", "Our DFT code, DD-RSH-CAM single point (40 atoms, 16 k-points): 92 s on 16 vCPUs (AMD EPYC).", "Our DFT code, r²SCAN single point (40 atoms, 24 k-points): 17 s on 4 vCPUs (AMD EPYC).", "Our DFT code, HSE06 single point (40 atoms, 16 k-points): 67 s on 16 vCPUs (AMD EPYC).", "Our DFT code, r²SCAN single point with band energies (40 atoms, 54 k-points, bands at 4 k-points): 10 s on 16 vCPUs (AMD EPYC).", "Our DFT code, r²SCAN DFPT Γ-point phonons, permittivity and Born charges with their ground state (40 atoms, 24 k-points, further k-points of its own for the field's response): 94 s on 16 vCPUs (AMD EPYC).", "pydefect, finite-size charge corrections, 9 runs: 1 to 2 s each on 4 vCPUs, summing to 17 s.", "Its runs, timed or not, include those on the perfect crystal, and the semilocal search for the defect's structures."]}}